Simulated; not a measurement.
{"formula": "Sr2LaSbO6", "space_group": "Fm-3m", "property": "spin–orbit splittings at the band edges", "method": {"name": "r²SCAN with spin–orbit coupling", "program": "dft", "known_error": "In our tests on 11 semiconductors with no atom heavier than tellurium, r²SCAN's split-off energies were typically 5% under the measured ones (in Carrier and Wei, arXiv:cond-mat/0403409), while its gaps are usually too narrow, and its spin splittings have had only one test against measurement (Sakano et al., arXiv:1205.3005)."}, "notes": ["The bands, and so the gap, were made self-consistent with spin–orbit coupling, with no atom moved.", "The crystal has an inversion, which with time reversal keeps every level twofold, so no band's spins are split.", "The remaining notes are on the crystal's structure and ground state.", "The gap in r²SCAN is typically 20 to 30% too narrow, by our tests."], "caution": "The crystal's structure or ground state is in some doubt; see the notes after the results.", "values": {"r²SCAN_gap_without_the_coupling_eV": 4.29, "r²SCAN_gap_with_the_coupling_eV": 4.29, "valence_top_at": "Γ", "conduction_bottom_at": "Γ", "valence_split_off_energy_eV": 0.018, "valence_spin_splitting_meV": 0, "valence_spin_splitting_coefficient_α_eV_Å": 0, "conduction_spin_splitting_meV": 0, "conduction_spin_splitting_coefficient_α_eV_Å": 0}, "structure": {"cell": {"a": 8.568}, "sites": [["Sr", "8c", 0.25, 0.25, 0.25], ["La", "4a", 0, 0, 0], ["Sb", "4b", 0.5, 0.5, 0.5], ["O", "24e", 0.2699, 0, 0]], "relaxed_in": "r²SCAN", "starting_structure": "a calculated one from the Materials Project"}, "ground_state": {"method": "r²SCAN", "program": "dft", "energy_above_hull_meV_per_atom": 104, "magnetic_order": "none"}, "notes_on_the_results": {"notes": ["Without the coupling, the valence edge at Γ is a threefold level. With it, the edge there is fourfold, counting spins, and a twofold level lies 18 meV lower, which is the split-off energy.", "Without the coupling, the conduction edge isn't a threefold level that lies clear of the other bands, so it gets no split-off energy.", "The remaining notes are on the crystal's structure and ground state.", "The crystal lies 104 meV per atom above another structure of this formula, one from the Materials Project in space group P2_1/c."]}, "run_times": {"this_property": ["r²SCAN+SOC single point with band energies (10 atoms, 4×4×4 k-mesh, with a search for the band edges over many further k-points): 3 s on 16 vCPUs (AMD EPYC)."]}}